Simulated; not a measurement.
{"formula": "AgTiTeO6", "space_group": "C2/c", "property": "dielectric response", "method": {"name": "r²SCAN finite displacements for the vibrations and the Born charges, by forces and Berry phases, and HSE06 perturbation theory for the electronic permittivity, at 0 K, in its magnetic order", "program": "dft", "known_error": "In our tests of this method on magnetic insulators in which HSE06 gave a value, most of them with a U, the electronic permittivity was typically 5% from the measured one (12 crystals, whose mean errors reached 10%), and the static one typically 7% (15, many measured at room temperature, whose mean errors reached 21%), but no tested crystal had a moment on a 4d or 5d metal."}, "notes": ["Perturbation theory here doesn't take r²SCAN with spin, so the electronic permittivity is HSE06's, on the same structure.", "The indices and the reflectance, at normal incidence, hold well below the gap and above the vibrations, and the polarisability is by Clausius and Mossotti's relation. A single permittivity is a mean over directions, and the single index and the reflectance follow from the mean electronic permittivity. The principal indices are listed lowest first, and the birefringence is their spread.", "Tensors have x along a and y in the plane of a and b, and a Born tensor is that of the atom at its site's listed position, with a row for each direction of the field. An element's sites are numbered in the structure's order.", "The listed frequencies are harmonic, at Γ and transverse, with each degenerate set given once. Stability away from Γ wasn't calculated.", "The values leave out spin–orbit coupling.", "The remaining notes are on the crystal's structure and ground state.", "r²SCAN can choose the wrong magnetic order, or give one to a crystal that really has none."], "caution": "Some of these results are doubtful; see the notes after them.", "values": {"static_permittivity": 14.6, "electronic_permittivity": 5.27, "ionic_permittivity": 9.3, "refractive_index": 2.3, "principal_refractive_indices": [2.229, 2.236, 2.42], "birefringence": 0.191, "reflectance_below_the_gap": 0.155, "electronic_polarisability_Å3_per_formula_unit": 15.7, "static_permittivity_tensor": [[16.6, 0, 1.3], [0, 14.9, 0], [1.3, 0, 12.2]], "electronic_permittivity_tensor": [[5.74, 0, 0.29], [0, 5.0, 0], [0.29, 0, 5.08]], "born_charges_e": [{"site": "Ag", "mean": 2.5, "tensor": [[2.59, -0.63, 0.15], [-0.76, 2.07, -0.08], [0.25, 0.51, 2.83]]}, {"site": "Ti", "mean": 5.33, "tensor": [[5.43, 0, -0.13], [0, 6.73, 0], [1.23, 0, 3.83]]}, {"site": "Te", "mean": 5.38, "tensor": [[7.22, 0, 0.4], [0, 4.89, 0], [-1.4, 0, 4.02]]}, {"site": "O1", "mean": -2.32, "tensor": [[-2.08, -0.38, -1.07], [-0.39, -2.94, -0.52], [-0.92, -0.29, -1.93]]}, {"site": "O2", "mean": -2.07, "tensor": [[-2.32, 0.42, 0.22], [0.4, -2.13, 0.63], [0.43, 0.84, -1.77]]}, {"site": "O3", "mean": -2.21, "tensor": [[-3.22, 0.67, 0.63], [0.61, -1.78, 0.35], [0.45, 0.21, -1.64]]}], "infrared_active_frequencies_cm-1": [88, 96, 119, 137, 166, 168, 180, 210, 217, 268, 306, 317, 325, 338, 349, 436, 462, 493, 511, 530, 575, 577, 608, 653, 669, 679, 706], "permittivity_that_each_adds": [0.37, 0.03, 0.79, 0.21, 0.18, 0.24, 0.01, 0.08, 0.0, 0.12, 1.07, 0.51, 1.26, 0.09, 0.15, 1.75, 0.61, 0.15, 0.4, 0.58, 0.16, 0.15, 0.27, 0.01, 0.01, 0.06, 0.02], "other_optical_frequencies_cm-1": [64, 68, 110, 134, 222, 230, 266, 309, 327, 331, 341, 357, 423, 458, 475, 507, 549, 568, 572, 647, 650, 653, 682, 702], "highest_polar_longitudinal_frequency_cm-1": 742}, "structure": {"cell": {"a": 5.06, "b": 9.23, "c": 9.566, "beta": 92.05}, "sites": [["Ag", "4a", 0, 0, 0], ["Ti", "4e", 0, 0.3036, 0.25], ["Te", "4e", 0, 0.6323, 0.25], ["O", "8f", 0.1462, 0.472, 0.3573], ["O", "8f", 0.193, 0.1524, 0.3649], ["O", "8f", 0.1943, 0.2274, 0.8571]], "relaxed_in": "r²SCAN", "starting_structure": "a calculated one from the Alexandria database"}, "ground_state": {"method": "r²SCAN", "program": "dft", "energy_above_hull_meV_per_atom": 28, "magnetic_order": "antiferromagnetic"}, "notes_on_the_results": {"notes": ["Of the 9.30 that the ions add to the mean permittivity, 1.75 comes from the vibration at 436 cm⁻¹ (kinetic energy 87% O), 1.26 from that at 325 cm⁻¹ (75% O and 24% Ti) and 1.07 from that at 306 cm⁻¹ (84% O and 11% Te). The lowest vibration that adds 0.1 or more is at 88 cm⁻¹ (88% Ag), and adds 0.37. The polar vibrations' mean frequency, weighted by what each adds and taken over inverse squares, is 223 cm⁻¹.", "The lowest optical vibration's kinetic energy is 44% Te, 37% O and 19% Ti, and the highest one's 98% O.", "Where the gap without exact exchange is narrow or closed, as it is here, HSE06's electronic permittivity can be far off.", "The structure's symmetry forbids piezoelectricity.", "For comparison, the crystal was relaxed again and calculated wholly in PBEsol, with a U of 5 eV on Ag. Its volume there is 0.5% larger. Its gap on the k-mesh is then 0.59 eV. That gives a mean electronic permittivity of 8.74 and a static one of 18.4, with the lowest vibration at 63 cm⁻¹. That relaxation, and any run in PBEsol with phonons or Berry phases, count in this record's times, but not in its values.", "The remaining notes are on the crystal's structure and ground state.", "The crystal's relaxation began in space group P-31c with 18 atoms in the primitive cell, and didn't keep that symmetry.", "Against the structure on which the magnetic orders were first compared, the lowest one's relaxation strains the crystal by up to 3.1% and shifts atoms by up to 0.38 Å.", "Without a U, the gap in r²SCAN of a compound with moments on an open d shell can be several times too narrow."]}, "run_times": {"this_property": ["r²SCAN finite-difference Γ-point phonons with their ground state (36 atoms, 90 k-points, spin-polarised): 67 min on 16 vCPUs (Intel Xeon).", "r²SCAN single point with Berry-phase polarisation, 28 runs (36 atoms, 128 k-points, spin-polarised): 57 s to 4.0 min each on 16 vCPUs (Intel Xeon), summing to 75 min.", "HSE06 single point (36 atoms, 20 k-points, spin-polarised): 3.0 min on 16 vCPUs (Intel Xeon).", "HSE06 DFPT permittivity and Born charges with their ground state (36 atoms, 20 k-points, further k-points of its own for the field's response, spin-polarised): 27 min on 32 vCPUs (AMD EPYC).", "PBEsol+U single point, 2 runs (36 atoms, 24 k-points, spin-polarised): 40 to 46 s each on 4 vCPUs (AMD EPYC).", "PBEsol+U single point, 2 runs (36 atoms, spin-polarised): 28 s (90 k-points) and 34 s (96 k-points) on 16 vCPUs (AMD EPYC).", "PBEsol+U search for the lowest filling of the orbitals (36 atoms, 6 k-points, spin-polarised, light settings): 18 s on 4 vCPUs (AMD EPYC).", "PBEsol+U relaxation (36 atoms, 54 k-points, spin-polarised, 7 steps): 47 s on 16 vCPUs (AMD EPYC).", "PBEsol+U single point with band energies, 3 runs (36 atoms, 90 k-points, spin-polarised): from 50 s (bands at 53 k-points) to 82 s (bands at 122 k-points) on 16 vCPUs (AMD EPYC), summing to 3.3 min.", "PBEsol+U DFPT Γ-point phonons, permittivity and Born charges with their ground state (36 atoms, 90 k-points, further k-points of its own for the field's response, spin-polarised): 42 min on 16 vCPUs (Intel Xeon).", "Together these used 66 vCPU-hours."]}}